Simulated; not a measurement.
{"formula": "Zn2Ge2As3P", "space_group": "C2", "property": "dielectric response", "method": {"name": "r²SCAN perturbation theory, at 0 K", "program": "dft", "known_error": "In our tests against measurements, in r²SCAN, electronic permittivities of main-group and closed-shell compounds were typically 4% too high (65 crystals), and static ones under 20 were 4% off (85, mostly measured at room temperature)."}, "notes": ["In our tests on crystals that have gaps under 1.5 eV and no Pb or Bi, the electronic permittivity was up to 40% off.", "The indices and the reflectance, at normal incidence, hold well below the gap and above the vibrations, and the polarisability is by Clausius and Mossotti's relation. A single permittivity is a mean over directions, and the single index and the reflectance follow from the mean electronic permittivity. The principal indices are listed lowest first, and the birefringence is their spread.", "Tensors have x along a and y in the plane of a and b, and a Born tensor is that of the atom at its site's listed position, with a row for each direction of the field. An element's sites are numbered in the structure's order.", "The listed frequencies are harmonic, at Γ and transverse, with each degenerate set given once. Stability away from Γ wasn't calculated.", "The static permittivity is for a cell that keeps its shape, so it leaves out any part from a piezoelectric strain."], "caution": "Some of these results are doubtful; see the notes after them.", "structure": {"cell": {"a": 12.393, "b": 5.625, "c": 5.605, "beta": 116.63}, "sites": [["Zn", "4c", 0.1208, 0, 0.8612], ["Ge", "4c", 0.1236, 0.4862, 0.3786], ["As", "2a", 0, 0.7392, 0], ["As", "4c", 0.2499, 0.2404, 0.2488], ["P", "2b", 0, 0.2484, 0.5]], "relaxed_in": "r²SCAN", "starting_structure": "a calculated one from the Open Quantum Materials Database"}, "values": {"static_permittivity": 14.2, "electronic_permittivity": 12.6, "ionic_permittivity": 1.61, "refractive_index": 3.55, "principal_refractive_indices": [3.523, 3.523, 3.595], "birefringence": 0.072, "reflectance_below_the_gap": 0.314, "electronic_polarisability_Å3_per_formula_unit": 33.1, "static_permittivity_tensor": [[14.5, 0, 0.1], [0, 14.0, 0], [0.1, 0, 14.1]], "electronic_permittivity_tensor": [[12.9, 0, 0.1], [0, 12.4, 0], [0.1, 0, 12.4]], "born_charges_e": [{"site": "Zn", "mean": 1.71, "tensor": [[1.65, -0.01, -0.09], [0.09, 1.77, -0.05], [-0.08, 0.16, 1.72]]}, {"site": "Ge", "mean": 1.92, "tensor": [[1.96, 0.14, 0.1], [-0.07, 1.88, 0.25], [0.04, -0.29, 1.92]]}, {"site": "As1", "mean": -1.69, "tensor": [[-1.77, 0, 0.3], [0, -1.67, 0], [0.17, 0, -1.63]]}, {"site": "As2", "mean": -1.72, "tensor": [[-1.65, -0.2, -0.15], [-0.1, -1.8, 0.01], [-0.09, -0.14, -1.72]]}, {"site": "P", "mean": -2.14, "tensor": [[-2.15, 0, -0.04], [0, -2.03, 0], [0.09, 0, -2.23]]}], "infrared_active_frequencies_cm-1": [80, 81, 105, 108, 114, 122, 188, 190, 210, 211, 227, 230, 234, 240, 261, 264, 272, 272, 329, 350, 359], "permittivity_that_each_adds": [0.0, 0.0, 0.0, 0.01, 0.0, 0.01, 0.09, 0.06, 0.02, 0.0, 0.01, 0.0, 0.1, 0.24, 0.01, 0.08, 0.23, 0.18, 0.21, 0.16, 0.18], "other_optical_frequencies_cm-1": [], "highest_polar_longitudinal_frequency_cm-1": 367}, "ground_state": {"method": "r²SCAN", "program": "dft", "energy_above_hull_meV_per_atom": 3, "magnetic_order": "none"}, "notes_on_the_results": {"notes": ["The k-mesh may be coarse for the vibrations. It wasn't refined further, since a small error in their forces would change the static permittivity by under 4%.", "The least direct gap is only 0.91 eV in r²SCAN, whose gaps are usually too narrow, so the electronic permittivity and the figures that follow from it may be too large. In our tests r²SCAN's ε∞ was 7% above measurement in GaAs, but 29% in Cu₂O, whose band edge has d states.", "Of the 1.61 that the ions add to the mean permittivity, 0.24 comes from the vibration at 240 cm⁻¹ (kinetic energy 63% As and 30% Zn), 0.23 from that at 272 cm⁻¹ (49% Ge and 48% As) and 0.21 from that at 329 cm⁻¹ (82% P and 16% Zn). The lowest vibration that adds 0.1 or more is at 234 cm⁻¹ (57% As and 41% Zn), and adds 0.10. The polar vibrations' mean frequency, weighted by what each adds and taken over inverse squares, is 265 cm⁻¹. That leaves out those under 188 cm⁻¹, which together add only 0.02.", "The lowest optical vibration's kinetic energy is 47% Zn, 35% As and 15% Ge, and the highest one's 78% P and 21% Ge.", "The remaining notes are on the crystal's structure and ground state.", "At its size, the gap in r²SCAN is typically 20 to 40% too narrow, by our tests, and can be under half the real one."]}, "run_times": {"this_property": ["r²SCAN DFPT Γ-point phonons, permittivity and Born charges with their ground state (8 atoms, 128 k-points, 432-point k-mesh for the density and further k-points of its own for the field's response): 2.5 min on 16 vCPUs (AMD EPYC)."]}}